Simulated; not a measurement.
{"formula": "K2TbIO6", "space_group": "Fm-3m", "property": "orbital make-up of the electronic states", "method": {"name": "r²SCAN, with Löwdin's projections of the states", "program": "our DFT code", "known_error": "In our tests on 61 crystals, our DFT code and VASP agreed within 0.05 eV on a centre and 1 point on a share nine times in ten, but another choice of orbitals often changes a share by 10 to 60% of itself, and typically moves a centre by 0.1 eV, or by 0.3 for an early metal's d and 0.7 for a metal's p."}, "notes": ["Our DFT code projects the states on free atoms' orbitals, made orthogonal by Löwdin's method, and our own script averages over energy, so counts and shares are approximate.", "A shell's centre is the mean energy of the middle 80% of its filled states, over all its element's atoms, and its marks are the means around their 10% and 90% points. Its count includes its share of the bonds, so a formally empty shell has one too.", "What a shell has below the lowest energy that is counted, as in the 2s bands of N, O and F, is left out, so its count can be short.", "Energies are from the valence-band top, and states are counted down to −12 eV, or −17 for K 3p. A shell may have gaps between its marks, so its centre is a mean and needn't be a level. Weight in a distant band can pull a mark far out, and the centre too.", "The shares of the highest filled and the lowest empty state are means over any states that are degenerate with them. Those within 0.3 eV can differ, since a flatter band nearby can outweigh that state.", "The d shell of Tb is wide enough to take in part of the neighbours' states, so its weight in the filled states can be too high.", "These states are calculated without spin–orbit coupling, which would split I 5p.", "The remaining notes are on the crystal's structure and ground state.", "Tb is calculated as trivalent, with its 4f electrons held in the core, so their moment and levels are left out. Its PAW file is pslibrary's, regenerated with an added f projector that was set by agreement with VASP.", "Tb's filled 4f level can really lie above the anions' bands, and narrow the gap greatly.", "The gap in r²SCAN is usually too narrow, unless a real 4f level lies inside it.", "The ground state's values with spin–orbit coupling are our DFT code's without it, plus the changes that VASP finds in r²SCAN, since our DFT code can't add it with our PAW files that hold 4f electrons in the core."], "caution": "Some of these results are doubtful; see the notes after them.", "values": {"filled_shells": {"K 3p": {"electrons_per_atom": 6.0, "centre_eV": -11.37, "lower_mark_eV": -11.5, "upper_mark_eV": -11.3}, "Tb 5d": {"electrons_per_atom": 1.3, "centre_eV": -3.14, "lower_mark_eV": -8.1, "upper_mark_eV": -1.2}, "I 5p": {"electrons_per_atom": 1.4, "centre_eV": -6.03, "lower_mark_eV": -6.4, "upper_mark_eV": -5.5}, "O 2p": {"electrons_per_atom": 5.0, "centre_eV": -2.09, "lower_mark_eV": -5.4, "upper_mark_eV": -0.4}}, "shares_within_0.3_eV_of_the_valence_band_top_percent": {"O 2p": 99, "the rest": 1}, "shares_within_0.3_eV_of_the_conduction_band_bottom_percent": {"O 2p": 43, "Tb 5d": 15, "the rest": 41}, "shares_of_the_highest_filled_state_percent": {"O 2p": 100}, "shares_of_the_lowest_empty_state_percent": {"O 2p": 41, "Tb 5d": 18, "the rest": 41}}, "structure": {"cell": {"a": 8.25}, "sites": [["K", "8c", 0.25, 0.25, 0.25], ["Tb", "4a", 0, 0, 0], ["I", "4b", 0.5, 0.5, 0.5], ["O", "24e", 0.2723, 0, 0]], "relaxed_in": "r²SCAN", "starting_structure": "a calculated one from the Alexandria database"}, "ground_state": {"method": "r²SCAN", "program": "our DFT code", "energy_above_hull_meV_per_atom": 0, "magnetic_order_without_4f_moments": "none"}, "notes_on_the_results": {"notes": ["The highest energy at which K 3p holds most of the states is −11.28 eV, and the next band begins 0.35 eV above that.", "The rest of the states lies in shells that aren't named, such as most elements' outer s, or in no orbital, as between the atoms. At the conduction-band bottom it is so large that the named shells are a poor description. Most metals' empty p shells aren't projected on, so their neighbours' counts and shares take in part of that weight."]}, "run_times": {"this_property": ["Our DFT code, r²SCAN single point with density of states (10 atoms, 6×6×6 k-mesh, 12×12×12 k-mesh for the density of states): 8 s on 16 vCPUs (Intel Xeon)."]}}